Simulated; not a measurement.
{"formula": "CrSnSbO6", "space_group": "P4_2nm", "property": "refractive index and optical absorption", "method": {"name": "r²SCAN+U by independent particles, moved to HSE06's gap, without excitons, local fields, phonons or spin–orbit coupling", "program": "dft", "known_error": "We have no test on magnets, and in our tests on 54 other crystals with direct gaps over 1.2 eV, it missed the refractive index measured below the gap by 3% on average."}, "notes": ["In a magnet one shift for all transitions is crude, and those within an ion's own shell, which colour many such crystals, are missing. If p, d or f levels of Sb form a band edge, spin–orbit coupling mixes them, which can brighten a weak or forbidden transition, though not one that parity forbids, and can shrink the spread between polarisations.", "The onsets share the error of HSE06's gap. In our tests on 44 magnetic insulators of 3d metals, HSE06 missed the measured gap, mostly an edge of absorption, by 0.7 eV on average, and was usually too wide.", "The remaining notes are on the crystal's structure and ground state.", "In our tests on oxides, the gap in r²SCAN with a U missed measured ones by 0.5 eV on average, and was about as often too wide as too narrow.", "r²SCAN+U can choose the wrong magnetic order, or give one to a crystal that really has none."], "caution": "Some of these results are doubtful; see the notes after them.", "structure": {"cell": {"a": 4.654, "c": 9.33}, "sites": [["Cr", "2a", 0, 0, 0], ["Sn", "2a", 0, 0, 0.3325], ["Sb", "2a", 0, 0, 0.666], ["O", "4c", 0.1884, 0.1884, 0.8322], ["O", "4c", 0.197, 0.197, 0.5044], ["O", "4c", 0.1973, 0.1973, 0.1627]], "relaxed_in": "r²SCAN+U (U = 1 eV on Cr)", "starting_structure": "a calculated one from the Materials Project"}, "values": {"refractive_index_at_long_wavelengths": 2.0, "electronic_permittivity": 4.01, "refractive_index_at_589_nm": 2.04, "refractive_index_at_589_nm_by_polarisation": {"across c": 2.0, "along c": 2.12}, "birefringence_at_long_wavelengths": 0.115, "birefringence_at_589_nm": 0.12, "abbe_number": 35, "onset_of_direct_absorption_at_1_per_μm_eV": 4.55, "onset_above_band_gap_eV": 0.98, "onset_of_direct_absorption_at_10_per_μm_eV": 5.14, "direct_absorption_at_589_nm_per_μm": 0, "efficiency_of_an_ideal_solar_cell_0.5_μm_thick_by_direct_absorption_percent": 0.0}, "ground_state": {"method": "r²SCAN+U", "program": "dft", "energy_above_hull_meV_per_atom": 0, "magnetic_order": "antiferromagnetic"}, "notes_on_the_results": {"notes": ["Every transition is moved up by 1.24 eV, which makes the least direct gap 3.75 eV, as in HSE06. The band gap in HSE06 is 3.58 eV, and without phonons nothing is absorbed between the two.", "The transition across r²SCAN+U's least direct gap is forbidden or nearly so: its Kane energy 2|p|²/m is under 0.01 eV. The first transition at that point whose mean Kane energy is 1 eV or more lies 1.09 eV higher.", "Direct absorption that is under 1 per μm, but can still matter in a thick piece, begins at the least direct gap of 3.75 eV.", "Some polarisation reaches 1 per μm at 4.45 eV, and at 4.68 eV all of them do, a spread of 0.23 eV. By axis, it is first reached at 4.47 eV across c and 4.68 eV along c. In between, the strongest absorption falls back to 1.5 per μm, at 4.68 eV.", "Up to 11 eV, the mean ε₂, smoothed, has a peak of 4.7 at 7.5 eV.", "The order of its spins splits polarisations that the given structure makes alike, so the spread of the onsets is unsure, and the birefringence may owe something to that order."]}, "run_times": {"this_property": ["HSE06 single point with band energies (36 atoms, 45 k-points, bands at 7 k-points, spin-polarised): 4.8 min on 32 vCPUs (Intel Xeon).", "r²SCAN+U single point with independent-particle optics, 2 runs (36 atoms, 96 k-points, spin-polarised): 81 s (1 k-point for the optics, 73 empty bands) and 46 min (114 empty bands) on 16 vCPUs (AMD EPYC).", "Together these used 15 vCPU-hours."]}}